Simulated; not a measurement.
{"formula": "Cu3ScO6", "space_group": "Cmmm", "property": "magnetic ground state among collinear orders", "method": {"name": "r²SCAN", "program": "dft", "known_error": "On insulators without a U in our tests, it told rightly whether a magnet has a net moment or is an antiferromagnet in 124 of 135, missed measured ordered moments by 0.4 μB on average, and gave an order to 9 of 22 that really have none. Its competing phases and elements may have used one too. Put on one zero, their energies agreed within 0.13 meV per atom in nine of ten, but about one magnetic run in fifty ended in another state."}, "notes": ["The moments are spins alone, and a site's is that within a sphere whose radius is about 0.4 of its atom's shortest bond.", "A label such as Cu2 counts that element's sites, in the structure's order."], "caution": "Some of these results are doubtful; see the notes after them.", "values": {"magnetic_order": "antiferromagnetic", "kind_of_order_is_decided_in_this_method": true, "net_moment_μB_per_formula_unit": 0.0, "site_moments_μB": {"Cu2": [0.92, -0.92], "O1": [0.22, -0.22]}, "list_of_orders": [{"order": "the ground state's order (spins opposed in all of the Cu2–Cu2 pairs at 3.13 Å, none at 3.38 Å and all at 4.80 Å)", "energy_meV_per_magnetic_atom": -63}, {"order": "spins opposed in none of the Cu2–Cu2 pairs at 3.13 Å, all at 3.38 Å and all at 4.80 Å", "energy_meV_per_magnetic_atom": -35}, {"order": "spins opposed in none of the Cu2–Cu2 pairs at 3.13 Å, none at 3.38 Å and all at 4.80 Å", "energy_meV_per_magnetic_atom": -27}, {"order": "spins opposed in none of the Cu2–Cu2 pairs at 3.13 Å, all at 3.38 Å and none at 4.80 Å", "energy_meV_per_magnetic_atom": -27}, {"order": "parallel spins", "energy_meV_per_magnetic_atom": 0}]}, "structure": {"cell": {"a": 6.753, "b": 9.57, "c": 3.137}, "sites": [["Cu", "2a", 0, 0, 0], ["Cu", "4f", 0.25, 0.25, 0.5], ["Sc", "2b", 0.5, 0, 0], ["O", "4j", 0, 0.3525, 0.5], ["O", "8p", 0.1984, 0.1263, 0]], "relaxed_in": "r²SCAN", "starting_structure": "a calculated one from the Alexandria database"}, "ground_state": {"method": "r²SCAN", "program": "dft", "energy_above_hull_meV_per_atom": 51}, "notes_on_the_results": {"notes": ["By their coarse meshes of k-points, the list's energies can be several meV off.", "Spins are opposed in all of the Cu2–Cu2 pairs at 3.14 Å and in none at 3.38 Å.", "This is the lowest state found from ten collinear starts. The list's distances and energies, per magnetic atom, are from rougher runs with fewer k-points, on the structure relaxed from parallel spins. With the two compared states relaxed and with the full k-points, this state lies 66 meV per magnetic atom below parallel spins. The list leaves out further states, from −26 up. In the list, the states at −35 and 0 are metals. The atoms that count as magnetic here are 2/3 of the Cu.", "Without a U, the gap in r²SCAN of a compound with moments on an open d shell can be several times too narrow."]}}